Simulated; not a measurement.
{"formula": "Cs2HgSe2", "space_group": "Pbam", "property": "relaxed structure and ground state", "method": {"name": "r²SCAN", "program": "dft", "spin_orbit_shift_from": {"band gap": "r²SCAN+SOC", "formation energy": "r²SCAN+SOC"}, "in_general": "The crystal is relaxed with density functional theory in a plane-wave PAW code, using r²SCAN, a meta-GGA functional, with spin. DFT starts from a learned potential's guess (PET-MAD or PET-OMat) where that lies near the starting structure, and from the starting structure too where the guess goes far. A few collinear magnetic orders are tried wherever a moment survives, and the relaxation keeps the starting symmetry unless such an order lowers it. All this is at 0 K, for perfectly ordered crystals, without zero-point energy, spin–orbit coupling, a Hubbard U or long-range dispersion forces."}, "values": {"volume_Å3_per_atom": 41.8, "density_g_per_cm3": 4.96, "formation_energy_eV_per_atom": -1.051, "cohesive_energy_eV_per_atom": 2.43, "band_gap_eV": 2.27, "least_direct_gap_eV": 2.3, "formation_energy_with_spin_orbit_eV_per_atom": -1.062, "band_gap_with_spin_orbit_eV": 2.2, "magnetic_order": "none"}, "structure": {"cell": {"a": 8.322, "b": 10.465, "c": 4.8}, "sites": [["Cs", "4g", 0.107, 0.3329, 0], ["Hg", "2b", 0, 0, 0.5], ["Se", "4h", 0.232, 0.5934, 0.5]], "relaxed_in": "r²SCAN", "starting_structure": "a measured one from the Crystallography Open Database", "before_relaxation": {"space_group": "Pbam", "cell": {"a": 8.185, "b": 10.33, "c": 4.711}, "sites": [["Cs", "4g", 0.1078, 0.3331, 0], ["Hg", "2b", 0, 0, 0.5], ["Se", "4h", 0.2302, 0.5944, 0.5]]}}, "measured": ["Measured at 100 K: a = 8.185 Å, b = 10.330 Å and c = 4.711 Å (Donsbach and Dehnen, Inorganic Chemistry Frontiers, 2016; COD 4349600). The relaxed volume is 5.0% larger. In the measured cell, the relaxed fractional coordinates put every atom within 0.02 Å of its measured place."], "notes_on_the_results": {"notes": ["Relaxed Cs₂HgSe₂: space group Pbam, 10 atoms in the primitive cell, 41.80 Å³ per atom, 4.96 g/cm³", "Neighbours: Cs has 6 Se (2 at 3.72 and 4 at 3.78 Å) [distorted CsSe₆ trigonal prism]. Hg has 2 Se at 2.43 Å (180° apart). Se has 1 Hg at 2.43 Å and 6 Cs (2 at 3.72 and 4 at 3.78 Å). The shortest Cs–Cs distance is 3.92 Å.", "Formation energy: −1.051 eV per atom, from bcc Cs (space group Im-3m), solid Hg (space group R-3m) and trigonal Se (space group P3_121).", "Magnetism: no moments survive from a start with parallel spins.", "Band gap (r²SCAN): 2.27 eV, indirect, from a point near k = (0.39, 0, 0) to Γ. At their nearest, the two edges' k-points lie 0.29 Å⁻¹ apart. The least direct gap is 2.30 eV, at Γ. Here k is in the reciprocal axes of the conventional cell.", "Band gap in r²SCAN, with spin–orbit coupling: 2.20 eV, against 2.27 eV without it. With it the least direct gap is 2.25 eV.", "In r²SCAN the coupling lowers the formation energy by 0.011 eV per atom, to −1.062."]}, "run_times": {"this_calculation": ["r²SCAN single point, 2 runs (10 atoms): 6 s (16 k-points) and 16 s (45 k-points, spin-polarised) on 4 vCPUs (AMD EPYC).", "r²SCAN relaxation (10 atoms, 45 k-points, 6 steps): 17 s on 4 vCPUs (AMD EPYC).", "r²SCAN relaxation (10 atoms, 96 k-points, 2 steps): 20 s on 16 vCPUs (Intel Xeon).", "r²SCAN single point with band energies (10 atoms, 24 k-points, bands at 62 k-points): 23 s on 16 vCPUs (AMD EPYC).", "r²SCAN single point with band energies, 2 runs (10 atoms, 24 k-points): 7 s (bands at 7 k-points) and 10 s (bands at 15 k-points) on 4 vCPUs (AMD EPYC).", "r²SCAN+SOC single point with band energies (10 atoms, 16 k-points, bands at 14 k-points): 19 s on 16 vCPUs (Intel Xeon).", "Together these used 20 vCPU-minutes."]}}